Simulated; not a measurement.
{"material": "amorphous SiO₂/largely crystalline HfO₂ with an oxide layer of 75% Dy and 25% B", "family": "dipole layers between amorphous silica and largely crystalline hafnia", "design": {"dopant": "Dy", "codopant": "B", "share": 25}, "added_cations_1e14_per_cm2": {"B": 1.81, "Dy": 5.44}, "method": "Learned potentials made this structure. NEP89 quenched the two films, and PET-MAD relaxed them, and then, with every mass set to 25 u, melted the middle of the stack at 5000 K, held it at 3200 K for 4.5 ps, cooled it to 1400 K in 9 ps and then to 100 K, and relaxed it. r²SCAN in our DFT code at 500 eV (PAW, Γ point, dipole correction) then relaxed it for up to 12 steps, towards 0.12 eV/Å. Atoms tagged 0 stayed where the potentials put them, and those tagged 2 moved as one body. The undoped stacks' and crystalline oxides' values were calculated beforehand in our DFT code, with the same PAW files. A threshold shift is the vacuum step of a blank, which is the same stack with a layer of HfO₂, less this stack's. The learned potential is poor for open 4f shells, so it melted Y in place of Dy, and only the DFT relaxation tells the two apart. There Dy is trivalent, with its 4f electrons held in the core, so their levels are left out of the gap.", "check_against_measurements": "This method missed its check: for six elements, differences between mean shifts were 0.32 V off, where 0.25 was allowed and predicting no change gives 0.44. That supports a large change's direction, and not its size. The other quantities are unchecked. No measured shift was compared for B. Measured with Dy alone, in other stacks: about −0.25 V from a 1 nm cap, of which an unknown share reached the interface (Van Elshocht et al., Journal of Vacuum Science and Technology B 27, 209, 2009).", "limits": "There is no silicon channel, gate metal or fixed charge, and the layer was put at the interface by hand. The potentials have no explicit long-range electrostatics. PET-MAD's energies favour large dipoles more than r²SCAN's do, so it probably exaggerates differences between layers. The slab's free faces can set its gap. The melt's height is fixed by an assumed volume for each oxide, which the added thickness mostly repeats.", "note": "This is one small glass. Its step scatters from glass to glass by 0.6 to 1.2 V, depending on the layer, so only the mean of many is a prediction. A state's shares are as our DFT code divides it among the atoms, and another division would give other shares.", "caution": "Some of these results are doubtful; see the notes after them.", "zero_of_the_shifts": "The blank only adds HfO₂ to HfO₂, which should shift nothing, yet its vacuum step lies 0.26 ± 0.05 V from that of the stack with no layer, for an unknown cause. So the zero of these shifts is unsure by about that much, and those from the blank were mostly more negative than the measured ones. This layer's mean shift is negative from the blank and positive from the stack with no layer, so the calculation doesn't show which way it moves a threshold.", "threshold_shift_of_all_cells_V": {"mean": -0.259, "standard_error": 0.069, "cells": 128, "mean_from_the_stack_with_no_layer": 0.006}, "r2SCAN": {"vacuum_step_hafnia_less_silica_eV": -1.899, "slab_gap_eV": 3.58, "highest_filled_state_shares": {"O": 0.95, "Si": 0.02, "Hf": 0.0, "B": 0.01, "Dy": 0.02}, "lowest_empty_state_shares": {"O": 0.41, "Si": 0.0, "Hf": 0.58, "B": 0.0, "Dy": 0.01}, "threshold_shift_V": 1.125, "largest_force_left_eV_per_angstrom": 0.104, "dopants": {"B": {"effective_coordination_number": 2.85, "oxygen_bond_angstrom": 1.376, "share_of_its_oxygens_on_Si": 0.17, "share_of_its_oxygens_on_Hf": 0.5}, "Dy": {"effective_coordination_number": 5.3, "oxygen_bond_angstrom": 2.26, "share_of_its_oxygens_on_Si": 0.19, "share_of_its_oxygens_on_Hf": 0.69}}, "Si_O_Si_bridges": 46, "oxygens_on_one_Si": 4, "O_O_bonds": 0}, "structure_from_the_learned_potentials": {"cell_angstrom": [10.5, 10.5, 29.0], "elements": "O O O O O O Si O O O O Si O Si O O O O O O Si Si O O O Si O O Si Si O O Si O O O Si Si O O O Si O Si O Si O O O O O Si Si Si O O Si Si O Si O Si O Si O O O Si O O O Si O O O Hf O O O Hf Hf Hf O O O Hf Hf O O O O O O O O O O O Hf O O Hf O Hf O Hf O O Hf Hf O O Hf O O Hf Hf Hf O O O O O Hf Hf Hf O O O O O O Hf O O O Hf Hf O O Hf Hf O O O O B O Dy O B O O Dy O O Dy Dy O O O Dy Dy O", "tags": "10001101011011010100010001101011110100110100101110011000110110110010001012112222121121221212222111111221211221212112211222212111121221121112221211111111111111111111", "positions_angstrom": [[10.454, 5.181, 12.306], [0.661, 9.747, 8.121], [6.392, 0.08, 5.856], [7.056, 6.276, 7.746], [9.057, 0.843, 11.67], [6.587, 4.351, 9.539], [3.548, 4.322, 8.368], [5.749, 9.992, 17.306], [1.014, 5.761, 5.498], [2.321, 9.004, 10.506], [6.411, 7.774, 12.784], [2.032, 4.522, 5.797], [3.885, 8.625, 12.782], [6.441, 9.334, 9.883], [0.21, 8.219, 6.003], [8.623, 2.03, 9.379], [8.786, 9.761, 6.846], [3.642, 5.32, 9.613], [6.623, 9.384, 8.27], [3.448, 2.837, 9.015], [7.683, 5.137, 8.677], [4.871, 7.339, 12.937], [4.848, 4.446, 7.399], [6.923, 8.059, 5.921], [3.56, 4.6, 5.145], [10.37, 5.989, 9.445], [4.988, 3.934, 11.551], [0.083, 6.417, 7.91], [1.645, 10.044, 9.431], [8.781, 2.547, 7.87], [7.306, 8.045, 10.417], [2.411, 4.418, 11.787], [3.65, 9.526, 11.359], [3.528, 0.438, 12.08], [0.452, 0.403, 5.743], [0.442, 2.69, 11.714], [10.4, 6.648, 6.3], [6.131, 1.59, 6.424], [0.608, 4.579, 9.827], [8.976, 7.351, 12.38], [1.228, 3.154, 5.348], [0.85, 4.187, 11.403], [7.602, 1.926, 6.983], [0.953, 1.858, 6.309], [0.334, 7.075, 10.551], [5.069, 4.354, 5.792], [8.768, 5.798, 9.681], [4.927, 9.144, 10.412], [7.301, 2.777, 11.51], [2.431, 1.623, 6.919], [10.278, 2.245, 7.363], [0.144, 1.108, 11.694], [7.927, 1.483, 10.738], [3.51, 1.493, 8.111], [5.62, 2.829, 5.472], [5.017, 1.381, 7.577], [7.511, 7.14, 11.766], [6.54, 4.151, 11.151], [8.871, 6.285, 5.813], [3.791, 4.969, 11.192], [0.766, 0.542, 10.33], [7.275, 6.494, 6.154], [4.251, 6.348, 11.851], [0.005, 6.83, 12.166], [2.263, 4.556, 7.409], [8.531, 4.134, 7.739], [6.887, 0.3, 10.43], [10.399, 9.663, 6.676], [6.222, 5.468, 5.4], [3.064, 0.186, 8.92], [1.064, 7.4, 13.186], [7.186, 9.444, 6.735], [2.231, 9.639, 18.137], [3.9, 10.315, 23.842], [1.512, 1.257, 15.081], [8.959, 8.215, 19.588], [9.136, 2.668, 21.841], [7.396, 7.875, 23.797], [7.402, 10.318, 23.845], [5.647, 3.916, 23.425], [5.553, 3.097, 19.78], [7.399, 1.258, 22.32], [9.073, 1.693, 18.098], [7.516, 1.559, 20.191], [3.898, 2.622, 23.792], [2.222, 2.77, 16.269], [3.902, 6.502, 22.319], [9.149, 0.138, 22.031], [0.369, 3.582, 16.396], [3.897, 5.066, 23.85], [0.361, 8.901, 19.905], [2.142, 2.662, 21.84], [0.402, 5.062, 23.855], [9.144, 7.916, 21.839], [5.651, 0.139, 22.028], [7.346, 4.102, 19.807], [9.055, 4.216, 18.019], [3.841, 6.335, 16.772], [2.037, 2.947, 19.77], [6.147, 7.198, 17.941], [0.378, 4.132, 19.82], [5.652, 9.167, 23.417], [5.645, 2.666, 21.837], [3.62, 5.566, 18.616], [7.397, 5.067, 23.854], [9.146, 2.983, 19.72], [2.282, 4.205, 17.971], [0.392, 2.62, 23.795], [9.146, 3.917, 23.429], [5.756, 8.068, 19.735], [5.651, 5.386, 22.035], [3.744, 1.527, 20.133], [7.399, 6.506, 22.325], [4.004, 6.868, 20.155], [3.777, 1.314, 16.334], [2.153, 9.164, 23.418], [0.403, 6.5, 22.322], [7.4, 0.474, 18.42], [1.774, 6.623, 18.864], [2.158, 7.911, 21.833], [7.392, 2.624, 23.798], [3.906, 7.873, 23.79], [9.15, 5.39, 22.042], [2.314, 8.342, 19.666], [3.899, 1.253, 22.317], [0.355, 5.268, 17.765], [9.24, 6.652, 18.41], [4.222, 9.349, 19.5], [0.353, 1.535, 20.2], [0.408, 7.87, 23.789], [5.634, 1.695, 18.431], [2.151, 5.384, 22.032], [9.15, 9.169, 23.422], [2.032, 1.711, 18.151], [7.378, 6.777, 20.204], [0.4, 10.311, 23.848], [7.43, 5.468, 18.232], [3.849, 0.549, 18.239], [3.763, 4.09, 20.091], [2.147, 0.136, 22.029], [0.398, 1.252, 22.322], [2.148, 3.916, 23.425], [7.213, 9.408, 19.814], [5.652, 7.915, 21.833], [9.696, 1.654, 14.62], [7.262, 4.698, 16.271], [6.158, 0.179, 16.068], [7.11, 5.532, 11.792], [2.171, 6.85, 14.936], [0.651, 6.363, 16.24], [0.375, 1.162, 14.281], [0.693, 0.487, 13.084], [8.963, 9.59, 18.094], [3.394, 0.085, 14.29], [3.068, 8.779, 15.456], [7.161, 1.067, 16.297], [4.98, 8.196, 16.159], [8.772, 2.867, 16.149], [4.772, 6.674, 14.418], [5.59, 10.148, 14.966], [5.393, 4.552, 18.162], [5.123, 4.833, 15.752], [0.34, 0.177, 18.428], [3.272, 4.0, 15.17]]}, "structure_after_r2SCAN": {"cell_angstrom": [10.5, 10.5, 29.0], "elements": "O O O O O O Si O O O O Si O Si O O O O O O Si Si O O O Si O O Si Si O O Si O O O Si Si O O O Si O Si O Si O O O O O Si Si Si O O Si Si O Si O Si O Si O O O Si O O O Si O O O Hf O O O Hf Hf Hf O O O Hf Hf O O O O O O O O O O O Hf O O Hf O Hf O Hf O O Hf Hf O O Hf O O Hf Hf Hf O O O O O Hf Hf Hf O O O O O O Hf O O O Hf Hf O O Hf Hf O O O O B O Dy O B O O Dy O O Dy Dy O O O Dy Dy O", "tags": "10001101011011010100010001101011110100110100101110011000110110110010001012112222121121221212222111111221211221212112211222212111121221121112221211111111111111111111", "positions_angstrom": [[10.493, 5.278, 12.326], [0.661, 9.747, 8.121], [6.392, 0.08, 5.856], [7.056, 6.276, 7.746], [9.04, 0.826, 11.646], [6.577, 4.345, 9.526], [3.548, 4.322, 8.368], [5.31, 10.343, 17.235], [1.014, 5.761, 5.498], [2.284, 8.984, 10.473], [6.315, 7.743, 12.824], [2.032, 4.522, 5.797], [3.811, 8.657, 12.747], [6.391, 9.362, 9.88], [0.21, 8.219, 6.003], [8.62, 2.041, 9.383], [8.786, 9.761, 6.846], [3.637, 5.322, 9.617], [6.623, 9.384, 8.27], [3.448, 2.837, 9.015], [7.683, 5.137, 8.677], [4.756, 7.366, 12.941], [4.848, 4.446, 7.399], [6.923, 8.059, 5.921], [3.56, 4.6, 5.145], [10.338, 6.035, 9.444], [4.969, 3.917, 11.535], [0.083, 6.417, 7.91], [1.633, 10.058, 9.428], [8.781, 2.547, 7.87], [7.211, 8.057, 10.443], [2.402, 4.352, 11.779], [3.573, 9.556, 11.355], [3.314, 0.462, 12.058], [0.452, 0.403, 5.743], [0.322, 2.766, 11.679], [10.4, 6.648, 6.3], [6.131, 1.59, 6.424], [0.615, 4.657, 9.841], [8.884, 7.362, 12.391], [1.228, 3.154, 5.348], [0.828, 4.244, 11.405], [7.602, 1.926, 6.983], [0.953, 1.858, 6.309], [0.241, 7.163, 10.53], [5.069, 4.354, 5.792], [8.747, 5.803, 9.69], [4.877, 9.228, 10.417], [7.295, 2.786, 11.514], [2.431, 1.623, 6.919], [10.278, 2.245, 7.363], [0.109, 1.172, 11.686], [7.909, 1.491, 10.73], [3.51, 1.493, 8.111], [5.62, 2.829, 5.472], [5.017, 1.381, 7.577], [7.42, 7.148, 11.785], [6.519, 4.148, 11.133], [8.871, 6.285, 5.813], [3.766, 4.947, 11.191], [0.788, 0.57, 10.364], [7.275, 6.494, 6.154], [4.183, 6.32, 11.889], [-0.068, 6.925, 12.138], [2.263, 4.556, 7.409], [8.531, 4.134, 7.739], [6.858, 0.324, 10.415], [10.399, 9.663, 6.676], [6.222, 5.468, 5.4], [3.064, 0.186, 8.92], [0.958, 7.593, 13.125], [7.186, 9.444, 6.735], [1.829, 9.989, 18.041], [3.477, 10.684, 23.768], [1.083, 1.434, 15.253], [8.534, 8.578, 19.505], [8.713, 3.037, 21.767], [6.973, 8.243, 23.723], [6.979, 10.686, 23.771], [5.224, 4.284, 23.351], [5.138, 3.457, 19.718], [6.976, 1.626, 22.246], [8.65, 2.037, 17.997], [7.106, 1.913, 20.112], [3.475, 2.991, 23.718], [1.779, 3.123, 16.215], [3.479, 6.871, 22.245], [8.726, 0.507, 21.957], [-0.069, 3.888, 16.338], [3.474, 5.434, 23.776], [-0.06, 9.276, 19.8], [1.719, 3.03, 21.765], [-0.02, 5.43, 23.78], [8.721, 8.284, 21.765], [5.228, 0.508, 21.953], [6.941, 4.456, 19.756], [8.643, 4.551, 17.947], [3.51, 6.667, 16.769], [1.618, 3.286, 19.702], [5.811, 7.571, 17.868], [-0.035, 4.476, 19.752], [5.229, 9.536, 23.343], [5.222, 3.034, 21.762], [3.172, 5.911, 18.588], [6.974, 5.435, 23.78], [8.733, 3.324, 19.635], [1.867, 4.543, 17.905], [-0.03, 2.988, 23.721], [8.723, 4.285, 23.355], [5.341, 8.43, 19.654], [5.228, 5.755, 21.961], [3.332, 1.881, 20.059], [6.976, 6.874, 22.25], [3.585, 7.241, 20.085], [3.424, 1.745, 16.259], [1.73, 9.533, 23.343], [-0.02, 6.868, 22.248], [6.978, 0.826, 18.342], [1.345, 6.968, 18.82], [1.735, 8.28, 21.758], [6.969, 2.992, 23.723], [3.483, 8.241, 23.716], [8.728, 5.758, 21.968], [1.891, 8.708, 19.582], [3.476, 1.622, 22.243], [-0.067, 5.622, 17.7], [8.844, 6.993, 18.361], [3.803, 9.711, 19.44], [-0.069, 1.873, 20.108], [-0.015, 8.239, 23.715], [5.224, 2.058, 18.369], [1.728, 5.752, 21.958], [8.727, 9.537, 23.348], [1.638, 2.057, 18.08], [6.959, 7.14, 20.141], [-0.022, 10.68, 23.774], [7.034, 5.806, 18.179], [3.446, 0.898, 18.157], [3.335, 4.447, 20.049], [1.724, 0.504, 21.954], [-0.025, 1.62, 22.248], [1.726, 4.284, 23.351], [6.787, 9.776, 19.743], [5.229, 8.283, 21.758], [9.35, 1.874, 14.531], [6.855, 4.998, 16.235], [5.721, 0.525, 15.993], [7.068, 5.533, 11.78], [1.927, 6.955, 14.921], [0.3, 6.669, 16.172], [0.046, 1.362, 14.325], [0.584, 0.685, 13.175], [8.53, 9.934, 18.01], [2.958, 0.303, 14.25], [2.776, 8.969, 15.356], [6.732, 1.41, 16.216], [4.713, 8.467, 16.037], [8.373, 3.183, 16.039], [4.579, 6.805, 14.454], [5.168, 10.475, 14.894], [4.98, 4.912, 18.143], [4.705, 5.026, 15.83], [-0.076, 0.527, 18.296], [2.708, 4.492, 15.141]]}, "notes_on_the_results": {"known_limit": "Where our DFT code holds a lanthanide's 4f shell in the core, it uses pslibrary's PAW files with an added f projector. That projector was set by agreement with VASP, so a repeat in VASP isn't wholly independent. "}, "run_times": ["melt and quench of 2 cells with the learned potential PET-MAD, 64 runs (164 atoms): 3,274 to 5,510 s each on 4 vCPUs (AMD EPYC).", "r²SCAN relaxation in our DFT code, 128 runs (164 atoms): 138 to 979 s each on 16 vCPUs (AMD EPYC, Intel Xeon).", "HSE06 single point in our DFT code, 4 runs (164 atoms): 504 to 807 s each on 16 vCPUs (AMD EPYC)."]}